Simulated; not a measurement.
{"formula": "HfZr6Nb", "space_group": "Amm2", "property": "optical response and colour of a metal", "method": {"name": "r²SCAN", "program": "dft", "known_error": "In our tests on 21 metals, its reflectance near 633 nm missed the measured one by 4 percentage points in the median, but by 19 to 28 in copper, TiN and AuAl₂, and in an earlier test by 38 in VN."}, "notes": ["The spectrum is that of independent particles, without local fields or spin–orbit coupling. The free electrons' damping isn't calculated, but taken as 0.1 eV. The transitions between bands are smeared by 0.1 eV, and their lifetimes, which would smooth peaks and dips, are left out.", "A reflectance is a flat surface's at normal incidence, and the colour is that of its mirror reflection in daylight. They and ε are means over polarisations. The film is free-standing and has that mean ε, and the sunlight is AM1.5G. The sphere is far smaller than the wavelength, and a value for a range is a mean over photon energy.", "The lowest plasmon is taken as the first energy at which ε₁ rises through zero with an ε₂ under 2, or under 5 if that zero is sharp. The strongest peak of energy loss can lie far higher. Over 8 eV ε₁ often grazes zero, so the plasmon can be many eV wide, and another zero could have counted. Its energy hasn't been tested against measurement."], "structure": {"cell": {"a": 4.741, "b": 7.973, "c": 9.519}, "sites": [["Hf", "2a", 0, 0, 0], ["Zr", "2b", 0.5, 0, 0.2112], ["Zr", "2b", 0.5, 0, 0.7714], ["Zr", "4d", 0, 0.221, 0.271], ["Zr", "4e", 0.5, 0.2147, 0.4995], ["Nb", "2a", 0, 0, 0.5578]], "relaxed_in": "r²SCAN", "starting_structure": "a calculated one from the Alexandria database"}, "values": {"unscreened_plasma_energy_of_free_electrons_eV": 3.02, "least_unscreened_plasma_energy_over_polarisations_eV": 2.46, "polarisation_of_plasmon_and_onset": "along b", "lowest_plasmon_eV": 16.98, "interband_onset_eV": null, "reflectance_percent": {"450 nm": 55, "550 nm": 59, "633 nm": 62, "650 nm": 63}, "permittivity_at_633_nm": {"ε1": -6.7, "ε2": 25}, "interband_ε2": {"0.5 eV": 101, "0.75 eV": 68, "1 eV": 54, "1.25 eV": 50, "1.5 eV": 39, "2 eV": 24, "3 eV": 17, "5 eV": 8.1}, "plasmonic_quality_−ε1/ε2_at_633_nm": 0.27, "colour_CIELAB": {"L*": 82, "a*": 1, "b*": 4, "C*": 4}, "sunlight_absorbed_by_an_opaque_piece_percent": 36, "daylight_through_a_10_nm_film_percent": 20, "width_of_hyperbolic_range_eV": 0.0, "absorption_of_a_small_sphere_in_water_um2_per_um3": {"400 to 700 nm": 13, "700 to 1350 nm": 3.5}, "mean_interband_ε2_from_800_to_2500_nm": 59}, "ground_state": {"method": "r²SCAN", "program": "dft", "energy_above_hull_meV_per_atom": 89, "magnetic_order": "none"}, "notes_on_the_results": {"notes": ["The free electrons' plasma energy is 3.02 eV (2.5 along a, 3.3 along b and 3.2 along c). The plasmon is given for light polarised along b, where the crystal conducts best. With the transitions between bands, the lowest plasmon lies at 16.98 eV, where that polarisation's ε₁ rises through zero and ε₂, with the free electrons' part, is 0.47.", "For light polarised along b, the ε₂ of the transitions between bands is already over 1 at 0.3 eV, the lowest energy that is looked at, so no onset is given. A clear window, in which it stays under 1 just above the plasmon, is looked for only where the plasmon lies under 5 eV.", "At 633 nm, depending on the polarisation, it reflects 66% along a, 59% along b and 62% along c, a contrast of 7 points.", "The absorption of a small sphere of it in water has no strong, clear peak between 0.5 and 5 eV, but rises to 64 μm² per μm³ by 5 eV. The sphere's plasmon needs ε₁ near −3.5 and a small ε₂.", "From 0.43 eV to 0.62 eV, ε₁ is negative for one polarisation and positive for another, and that is the widest of several such stretches. But to count as hyperbolic it has to be larger in size than ε₂ in both, and no such range is 0.05 eV wide. Within that stretch it comes nearest at 0.52 eV, where ε is 9.8 + 111i along a, −19 + 103i along b and −0.43 + 101i along c."]}, "run_times": {"this_property": ["r²SCAN single point with independent-particle optics (8 atoms, 336 k-points, 168-point k-mesh for the optics, 148 bands, k·p interpolation between the k-points): 2.0 min on 4 vCPUs (Intel Xeon)."]}}